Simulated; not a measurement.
{"formula": "CsDyCdSe3", "space_group": "Cmcm", "property": "large polarons", "method": {"name": "r²SCAN+rVV10, by Fröhlich's model and Feynman's solution of it, from the band masses, the Born charges and the vibrations at Γ, with the response to a field in r²SCAN", "program": "our DFT code", "known_error": "In our tests on six simple semiconductors and halides, the electrons' coupling lay within 20% of the value that follows from measurements in five (listed by Devreese, arXiv:cond-mat/0004497) and was half of it in CuCl (whose measured phonon we took from memory), and holes, edges of d or f bands and compounds of Pb, Bi or Po weren't tested; none of those tests used our PAW files with 4f in the core."}, "notes": ["Spin–orbit coupling is left out. Where an edge is made of the levels of Se, other than s levels, it can change that carrier's mass severalfold, and the other values change with the mass.", "With 4f held in the core, the band edges are those of the other electrons, and the real crystal may have a 4f level between them.", "Masses are in electron masses, at the polar phonons' energy from each band edge, and α is the Fröhlich coupling. The model leaves out short-range forces, which can trap a carrier whatever its α.", "Here k is in the reciprocal vectors of the cell that is given.", "The remaining notes are on the crystal's structure and ground state.", "Dy is calculated as trivalent, with its 4f electrons held in the core, so their moment and levels are left out. Its PAW file is pslibrary's, regenerated with an added f projector that was set by agreement with VASP.", "The gap in r²SCAN+rVV10 is usually too narrow, but the 4f levels that are left out, above all Pr's and Tb's, can really lie inside a wide gap, and make the real one narrower still."], "caution": "Some of these results are doubtful; see the notes after them.", "structure": {"cell": {"a": 4.239, "b": 15.825, "c": 11.058}, "sites": [["Cs", "4c", 0, 0.257, 0.25], ["Dy", "4a", 0, 0, 0], ["Cd", "4c", 0, 0.543, 0.25], ["Se", "4c", 0, 0.9407, 0.25], ["Se", "8f", 0, 0.3792, 0.5439]], "relaxed_in": "r²SCAN+rVV10", "starting_structure": "a measured one from the Crystallography Open Database"}, "values": {"electron_frohlich_coupling": null, "electron_polaron_binding_meV": null, "electron_polaron_mass_m_e": null, "hole_frohlich_coupling": 2.45, "hole_polaron_binding_meV": 50, "hole_polaron_mass_m_e": 1.2, "mean_longitudinal_polar_phonon_meV": 20}, "ground_state": {"method": "r²SCAN+rVV10", "program": "our DFT code", "energy_above_hull_meV_per_atom": 0, "magnetic_order_without_4f_moments": "none"}, "notes_on_the_results": {"notes": ["ε∞ is 5.13 and ε₀ is 11.4, and 1/ε∞ − 1/ε₀, as a mean over directions, is 0.106. The longitudinal polar modes that screen most lie between 12 and 27 meV.", "Electrons, at the zone-boundary point k = (0, 1, 0): the conductivity mass is 0.57, and α uses ⟨√m⟩² = 0.68. Summed over the polar modes, α is 2.31, and with a mean phonon of 20 meV the length √(ħ/2mω) is 16.8 Å. The polaron is bound by 47.2 meV, and its mass is 1.0. With the band's anisotropy, the coupling is taken to add to the polaron's mass as α = 2.84 would in a round band. By direction and band, the masses run from about 0.27 to 1.3 or more, so one mass stands for them only roughly. None of these numbers for the electrons counts as a value, since in r²SCAN+rVV10 another valley at Γ, or a flat stretch of the band, lies within 0.05 eV of their edge, and the model leaves that out.", "Holes, at Γ: the conductivity mass is 0.55, and α uses ⟨√m⟩² = 0.76. Summed over the polar modes, α is 2.45, and with a mean phonon of 20 meV the length √(ħ/2mω) is 15.9 Å. The polaron is bound by 49.7 meV, and its mass is 1.2. With the band's anisotropy, the coupling is taken to add to the polaron's mass as α = 3.62 would in a round band. By direction and band, the masses run from about 0.20 to 2.4 or more, so one mass stands for them only roughly."]}, "run_times": {"this_property": ["Our DFT code, r²SCAN+rVV10 finite-difference Γ-point phonons with their ground state (12 atoms, 40 k-points): 5.7 min on 16 vCPUs (AMD EPYC).", "Our DFT code, r²SCAN DFPT permittivity and Born charges with their ground state (12 atoms, 40 k-points, 80-point k-mesh for the field's response in a reduced basis): 3.3 min on 16 vCPUs (Intel Xeon).", "Our DFT code, r²SCAN+rVV10 single point with band energies, 2 runs (12 atoms, 24 k-points, bands at 56 k-points): 10 s each on 16 vCPUs.", "Our DFT code, r²SCAN+rVV10 single point with band energies, 2 runs (12 atoms, 24 k-points, bands at 4 k-points): 11 to 18 s each on 4 vCPUs (AMD EPYC).", "Together these used 2.5 vCPU-hours."]}}